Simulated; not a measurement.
{"formula": "Sr2MgAl", "space_group": "Fm-3m", "property": "orbital make-up of the electronic states", "method": {"name": "r²SCAN, with Löwdin's projections of the states", "program": "our DFT code", "known_error": "In our tests on 61 crystals, our DFT code and VASP agreed within 0.05 eV on a centre and 1 point on a share nine times in ten, but another choice of orbitals often changes a share by 10 to 60% of itself, and typically moves a centre by 0.1 eV, or by 0.3 for an early metal's d and 0.7 for a metal's p."}, "notes": ["Our DFT code projects the states on free atoms' orbitals, made orthogonal by Löwdin's method, and our own script averages over energy, so counts and shares are approximate.", "A shell's centre is the mean energy of the middle 80% of its filled states, over all its element's atoms, and its marks are the means around their 10% and 90% points. Its count includes its share of the bonds, so a formally empty shell has one too.", "Energies are from the Fermi level, and states are counted down to −17 eV. A shell may have gaps between its marks, so its centre is a mean and needn't be a level. Weight in a distant band can pull a mark far out, and the centre too.", "Densities of states are of both spins, and are converged to about 5%, except beside narrow peaks and in dips. Those at the Fermi level are averaged over about 0.1 eV, so beside a steep edge they take in its tail.", "The rest of the states lies in shells that aren't named, such as most elements' outer s, or in no orbital, as between the atoms. Most metals' empty p shells aren't projected on, so their neighbours' counts and shares take in part of that weight.", "The empty d shell of Sr is projected on for the shares, and not for the counts.", "The d shell of Sr is wide enough to take in part of the neighbours' states, so its weight at the Fermi level can be too high."], "values": {"filled_shells": {"Al 3p": {"electrons_per_atom": 3.4, "centre_eV": -0.92, "lower_mark_eV": -2.6, "upper_mark_eV": -0.2}}, "states_at_the_fermi_level_per_eV_per_atom": 0.7, "mean_states_per_eV_per_atom_in_ranges_from_the_fermi_level": {"−1.5 to 0 eV": 0.74, "−0.3 to 0 eV": 0.72, "0 to 0.3 eV": 0.56, "0 to 1.5 eV": 0.54}, "shares_at_the_fermi_level_percent": {"Sr 4d": 46, "Al 3p": 40, "the rest": 15}, "states_at_the_fermi_level_per_eV_per_atom_of_its_element": {"Sr 4d": 0.64, "Al 3p": 1.1}}, "structure": {"cell": {"a": 8.102}, "sites": [["Sr", "8c", 0.25, 0.25, 0.25], ["Mg", "4a", 0, 0, 0], ["Al", "4b", 0.5, 0.5, 0.5]], "relaxed_in": "r²SCAN", "starting_structure": "a calculated one from the Alexandria database"}, "ground_state": {"method": "r²SCAN", "program": "our DFT code", "energy_above_hull_meV_per_atom": 82, "magnetic_order": "none"}, "notes_on_the_results": {"notes": ["Within 1.5 eV of the Fermi level the density of states, per eV and atom and averaged over about 0.1 eV, is highest (1.22) at −0.80 eV. It stays above half of that from −1.03 to +0.13 eV. Within 1.5 eV of the Fermi level it is lowest (0.21) at +0.40 eV."]}, "run_times": {"this_property": ["Our DFT code, r²SCAN single point with density of states, 2 runs (4 atoms, 8×8×8 k-mesh, 14×14×14 k-mesh for the density of states): 11 s each on 4 vCPUs (AMD EPYC).", "Of these, the runs added for the analysis of the shells (methods run: r²SCAN) used 44 vCPU-seconds.", "Of these, the runs added for the analysis of the Fermi level (methods run: r²SCAN) used 44 vCPU-seconds.", "A calculation may also rest on runs that weren't added for it."]}}